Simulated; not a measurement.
{"material": "SrSn₀.₇₅Ti₀.₂₅O₃/K₀.₅Na₀.₅TaO₃ on BaTiO₃(001)", "family": "junctions of perovskite oxides", "design": {"substrate": "BaTiO3", "face": "001", "first": "SrSn0.75Ti0.25O3", "second": "K0.5Na0.5TaO3"}, "junction": "SrSn₀.₇₅Ti₀.₂₅O₃/K₀.₅Na₀.₅TaO₃ on BaTiO₃(001)", "structure": "perovskite", "substrate": "BaTiO₃", "face": "(001)", "method": {"program": "dft", "version": "0.2.0 for most permittivities and relaxations of superlattices", "settings": "PAW at 520 eV. Each layer is relaxed in r²SCAN as a strained bulk crystal. Its band edges are those of a dielectric-dependent hybrid, which is PBE0 with its share of exact exchange set once to the inverse of the layer's electronic permittivity in r²SCAN. r²SCAN adds the shifts from a finer k-mesh and from spin–orbit coupling. The potentials at the atoms of an r²SCAN superlattice line up the two layers, whose middles are held while the interfaces relax, and the barriers are the mean of its two interfaces'."}, "check_against_measurements": {"summary": "The barrier for holes was compared with five measured junctions (Schafranek et al., 2011; Treske et al., 2015; Baniecki et al., 2017; Kim et al., 2019; Hoffmann et al., 2026), which are too few for a verdict. Two of the five are photoemission values that their authors think 0.3 and 0.4 eV too small, and two more junctions were left out since laboratories disagree. Its mean error was 0.58 eV in a value, more than the measured values' mean size of 0.34 eV, and 0.43 eV in a change between two junctions, which beats predicting no change (0.73 eV) only through one of the five. Two barriers calculated as 1.1 eV were measured as 0.16 and 0.30 eV, and one calculated as −0.54 eV as 0.15 eV. HSE06, which hadn't been chosen beforehand, did better on the same five, with 0.37 eV in a value and 0.16 eV in a change. The barrier for electrons did worse than predicting no change, with a mean error of 1.2 eV on six junctions, whose values were derived from valence offsets and gaps, or from tunnelling fits that their authors call underestimates (Kim et al., 2017 and 2019; Cho et al., 2021). Alloys and the gaps are unchecked.", "properties": {"barrier for holes": {"bar": "missed, with too few cases, an error in a change of 0.43 eV, against a bar of 0.35 and 0.73 for predicting no change, and an error in a value of 0.58 eV, against a bar of 0.17", "least_change_taken_as_resolved": "0.75 eV"}}, "failed": {"barrier for electrons": "an error in a change of 0.83 eV, against a bar of 0.13 and 0.27 for predicting no change"}}, "warnings": "An alloy is one small ordered cell, the interfaces are undoped, and the atoms don't vibrate. Whether a layer could be grown, or would relax its strain, separate or take another structure, is untested. Each bulk layer keeps a centre of inversion, so a ferroelectric is calculated unpolarised. The superlattice's free planes can polarise. In five junctions with a titanate, barring their moves in the plane changed the r²SCAN line-up by up to 0.05 eV. Relaxed in the DFT code's r²SCAN, eleven alloys' lattice constants lay from 0.1% below to 0.8% above the interpolated ones, so an alloy's strains can be out by that much. Two B cations in equal amounts are in rock-salt order, whose gap may be far from a random alloy's. The layers share an AO plane at one interface and a BO₂ plane at the other, and the barriers are the mean of the two. Those planes leave no charge even where the cations' valences differ, so any electron gas is left out.", "definitions": "The barrier for electrons is the second layer's conduction edge less the first's, and that for holes is the first's valence edge less the second's. Of the four methods, the last is the result, and the only one that the check against measurements speaks of. The substrate only sets the lattice in the plane. Strain is positive under tension, against a lattice that in an alloy is interpolated linearly between calculated ones.", "barriers_from_the_first_layer_into_the_second_eV": {"r²SCAN": {"electrons": -1.021, "holes": 0.048}, "HSE06": {"electrons": -0.955, "holes": -0.049}, "dielectric-dependent hybrid": {"electrons": -1.015, "holes": -0.217}, "that hybrid with spin–orbit coupling": {"electrons": -1.162, "holes": -0.215}}, "calculated_alignment": "straddling (type I)", "layers": [{"material": "SrSn₀.₇₅Ti₀.₂₅O₃", "is_an_ordered_model_of_an_alloy": true, "strains_along_the_cell_vectors_in_the_plane_percent": [-0.42, -0.42], "principal_strains_in_the_plane_percent": [-0.42, -0.42], "strain_along_the_growth_percent": 0.41, "mean_bonds_A": {"Sn–O": 2.049, "Ti–O": 1.971}, "mean_B_O_B_angles_degrees": {"in the plane": 161.4, "across the plane": 162.8}, "electronic_permittivity_r2scan": 4.23, "share_of_exact_exchange": 0.236, "orbitals_of_the_edges_r2scan": {"valence": {"O 2p": 0.994}, "conduction": {"O 2s": 0.164, "O 2p": 0.175, "Sn 5s": 0.316, "Ti 4s": 0.012, "Ti 3d": 0.254, "Sr 4s": 0.006, "Sr 5s": 0.07}}, "gap_eV": {"r²SCAN": 3.634, "HSE06": 4.617, "dielectric-dependent hybrid": 5.223, "that hybrid with spin–orbit coupling": 5.226}, "structure_before_relaxing_A": {"symbols": ["O", "O", "O", "O", "O", "O", "O", "O", "O", "O", "O", "O", "Sn", "Sn", "Sn", "Ti", "Sr", "Sr", "Sr", "Sr"], "cell": [[5.649, 0.0, 0.0], [0.0, 5.649, 0.0], [0.0, 0.0, 8.043434]], "positions": [[1.271025, 1.553475, -0.201082], [4.095525, 1.271025, 0.201082], [1.553475, 4.377975, -0.201082], [4.377975, 4.095525, 0.201082], [0.282456, 0.0, 2.010859], [2.542044, 2.8245, 2.010859], [1.271025, 1.553475, 4.222799], [4.095525, 1.271025, 3.820635], [1.553475, 4.377975, 4.222799], [4.377975, 4.095525, 3.820635], [-0.282456, 0.0, 6.032576], [3.106956, 2.8245, 6.032576], [0.0, 0.0, 0.0], [2.8245, 2.8245, 0.0], [0.0, 0.0, 4.021717], [2.8245, 2.8245, 4.021717], [2.8245, 0.0, 2.010859], [0.0, 2.8245, 2.010859], [2.8245, 0.0, 6.032576], [0.0, 2.8245, 6.032576]]}, "structure_after_relaxing_A": {"symbols": ["O", "O", "O", "O", "O", "O", "O", "O", "O", "O", "O", "O", "Sn", "Sn", "Sn", "Ti", "Sr", "Sr", "Sr", "Sr"], "cell": [[5.649, 0.0, 0.0], [0.0, 5.649, 0.0], [0.006941, -0.037365, 8.055691]], "positions": [[1.174572, 1.62014, 7.815581], [3.991274, 1.16805, 0.22726], [1.664667, 4.443586, 7.828432], [4.481368, 3.991496, 0.24011], [0.322924, 0.041519, 2.020667], [2.542542, 2.847491, 2.069837], [1.370229, 1.503273, 4.241438], [4.129962, 1.347797, 3.819262], [1.525979, 4.263839, 4.23643], [4.285712, 4.108363, 3.814253], [5.333017, -0.078884, 6.035024], [3.113399, 2.764144, 5.985855], [0.0, -0.0, 0.0], [2.8245, 2.8245, 0.0], [0.00347, -0.018682, 4.027846], [2.82797, 2.805818, 4.027846], [2.846994, -0.113575, 2.06681], [-0.006214, 2.720452, 2.069099], [2.808947, 0.07621, 5.988881], [0.013155, 2.891184, 5.986592]]}}, {"material": "K₀.₅Na₀.₅TaO₃", "is_an_ordered_model_of_an_alloy": true, "strains_along_the_cell_vectors_in_the_plane_percent": [1.47, 1.47], "principal_strains_in_the_plane_percent": [1.47, 1.47], "strain_along_the_growth_percent": 0.54, "mean_bonds_A": {"Ta–O": 1.991}, "mean_B_O_B_angles_degrees": {"in the plane": 179.0, "across the plane": 180.0}, "electronic_permittivity_r2scan": 4.81, "share_of_exact_exchange": 0.208, "orbitals_of_the_edges_r2scan": {"valence": {"O 2p": 1.0}, "conduction": {"Ta 5d": 0.999}}, "gap_eV": {"r²SCAN": 2.661, "HSE06": 3.613, "dielectric-dependent hybrid": 3.991, "that hybrid with spin–orbit coupling": 3.848}, "structure_before_relaxing_A": {"symbols": ["O", "O", "O", "O", "O", "O", "O", "O", "O", "O", "O", "O", "Ta", "Ta", "Ta", "Ta", "K", "Na", "K", "Na"], "cell": [[5.649, 0.0, 0.0], [0.0, 5.649, 0.0], [0.0, 0.0, 7.80423]], "positions": [[1.271025, 1.553475, -0.195104], [4.095525, 1.271025, 0.195104], [1.553475, 4.377975, -0.195104], [4.377975, 4.095525, 0.195104], [0.282453, 0.0, 1.951057], [2.542047, 2.8245, 1.951057], [1.271025, 1.553475, 4.097219], [4.095525, 1.271025, 3.707011], [1.553475, 4.377975, 4.097219], [4.377975, 4.095525, 3.707011], [-0.282453, 0.0, 5.853172], [3.106953, 2.8245, 5.853172], [0.0, 0.0, 0.0], [2.8245, 2.8245, 0.0], [0.0, 0.0, 3.902115], [2.8245, 2.8245, 3.902115], [2.8245, 0.0, 1.951057], [0.0, 2.8245, 1.951057], [2.8245, 0.0, 5.853172], [0.0, 2.8245, 5.853172]]}, "structure_after_relaxing_A": {"symbols": ["O", "O", "O", "O", "O", "O", "O", "O", "O", "O", "O", "O", "Ta", "Ta", "Ta", "Ta", "K", "Na", "K", "Na"], "cell": [[5.649, 0.0, 0.0], [0.0, 5.649, 0.0], [0.0, 0.0, 7.91531]], "positions": [[1.400939, 1.423546, 7.915089], [4.24944, 1.424935, 3e-05], [1.39956, 4.224065, 7.91528], [4.248061, 4.225454, 0.000221], [0.000224, 0.000355, 1.978828], [2.824357, 2.824405, 1.978828], [1.400939, 1.423546, 3.957877], [4.24944, 1.424935, 3.957625], [1.39956, 4.224065, 3.957686], [4.248061, 4.225454, 3.957434], [5.648776, -0.000355, 5.936483], [2.824643, 2.824595, 5.936483], [-0.0, 0.0, -0.0], [2.8245, 2.8245, 0.0], [-0.0, 0.0, 3.957655], [2.8245, 2.8245, 3.957655], [2.824518, -8.8e-05, 1.978828], [-0.000132, 2.824538, 1.978828], [2.824482, 8.8e-05, 5.936483], [0.000132, 2.824462, 5.936483]]}}], "superlattice": {"thicknesses_A": {"K₀.₅Na₀.₅TaO₃": 21.8, "SrSn₀.₇₅Ti₀.₂₅O₃": 26.2}, "atoms_held": [1, 3, 6, 8, 11, 14, 17, 20, 23, 26, 29, 31, 34, 36, 39, 42, 45, 48, 51, 53, 56, 59, 63, 66, 70, 73, 76, 79, 82, 85, 89, 92, 95, 98, 102, 105, 108, 111, 115, 118], "structure_before_relaxing_A": {"symbols": ["O", "O", "O", "O", "O", "O", "O", "O", "O", "O", "O", "O", "O", "O", "O", "O", "O", "O", "O", "O", "O", "O", "O", "O", "O", "O", "O", "O", "O", "O", "O", "O", "O", "Ta", "Ta", "Ta", "Ta", "Ta", "Ta", "Ta", "Ta", "Ta", "Ta", "Ta", "K", "K", "K", "Na", "Na", "Na", "K", "K", "Na", "Na", "Na", "O", "O", "O", "O", "O", "O", "O", "O", "O", "O", "O", "O", "O", "O", "O", "O", "O", "O", "O", "O", "O", "O", "O", "O", "O", "O", "O", "O", "O", "O", "O", "O", "O", "O", "O", "O", "O", "O", "O", "Sn", "Sn", "Sn", "Sn", "Sn", "Sn", "Sn", "Sn", "Sn", "Sn", "Ti", "Ti", "Ti", "Sr", "Sr", "Sr", "Sr", "Sr", "Sr", "Sr", "Sr", "Sr", "Sr", "Sr", "Sr", "Sr"], "cell": [[5.649, 0.0, 0.0], [0.0, 5.649, 0.0], [0.022558, -0.121436, 47.948098]], "positions": [[1.423497, 1.30211, 47.947877], [1.400939, 1.423546, 7.915089], [1.400939, 1.423546, 15.830399], [4.24944, 1.424935, 7.91534], [4.24944, 1.424935, 15.83065], [1.422118, 4.102629, 47.948068], [1.39956, 4.224065, 7.91528], [1.39956, 4.224065, 15.83059], [4.248061, 4.225454, 7.915531], [4.248061, 4.225454, 15.830841], [5.649224, 0.000355, 1.978828], [5.649224, 0.000355, 9.894138], [5.649224, 0.000355, 17.809448], [2.824357, 2.824405, 1.978828], [2.824357, 2.824405, 9.894138], [2.824357, 2.824405, 17.809448], [1.400939, 1.423546, 3.957877], [1.400939, 1.423546, 11.873187], [1.400939, 1.423546, 19.788497], [4.24944, 1.424935, 3.957625], [4.24944, 1.424935, 11.872935], [4.24944, 1.424935, 19.788245], [1.39956, 4.224065, 3.957686], [1.39956, 4.224065, 11.872996], [1.39956, 4.224065, 19.788306], [4.248061, 4.225454, 3.957434], [4.248061, 4.225454, 11.872744], [4.248061, 4.225454, 19.788054], [5.648776, -0.000355, 5.936483], [5.648776, -0.000355, 13.851793], [2.824643, 2.824595, 5.936483], [2.824643, 2.824595, 13.851793], [2.824643, 2.824595, 21.767103], [-0.0, -0.0, -0.0], [5.649, -0.0, 7.91531], [5.649, -0.0, 15.83062], [2.8245, 2.8245, 7.91531], [2.8245, 2.8245, 15.83062], [5.649, -0.0, 3.957655], [5.649, -0.0, 11.872965], [5.649, -0.0, 19.788275], [2.8245, 2.8245, 3.957655], [2.8245, 2.8245, 11.872965], [2.8245, 2.8245, 19.788275], [2.824518, -8.8e-05, 1.978828], [2.824518, -8.8e-05, 9.894138], [2.824518, -8.8e-05, 17.809448], [5.648868, 2.824538, 1.978828], [5.648868, 2.824538, 9.894138], [5.648868, 2.824538, 17.809448], [2.824482, 8.8e-05, 5.936483], [2.824482, 8.8e-05, 13.851793], [5.649132, 2.824462, 5.936483], [5.649132, 2.824462, 13.851793], [5.649132, 2.824462, 21.767103], [1.169366, 1.648163, 23.540915], [1.176307, 1.610798, 31.596606], [1.183248, 1.573433, 39.652297], [3.993009, 1.158708, 24.008285], [3.99995, 1.121343, 32.063976], [4.006891, 1.083978, 40.119667], [3.991274, 1.16805, 0.22726], [1.659461, 4.471609, 23.553766], [1.666402, 4.434244, 31.609457], [1.673343, 4.396879, 39.665148], [4.483103, 3.982154, 24.021135], [4.490044, 3.944789, 32.076826], [4.496985, 3.907424, 40.132517], [4.481368, 3.991496, 0.24011], [0.324659, 0.032177, 25.801692], [0.3316, -0.005188, 33.857383], [0.338541, -0.042553, 41.913074], [2.544277, 2.838149, 25.850862], [2.551218, 2.800784, 33.906553], [2.558159, 2.763419, 41.962244], [1.371964, 1.493931, 28.022463], [1.378905, 1.456566, 36.078154], [1.385846, 1.419201, 44.133845], [4.131697, 1.338455, 27.600287], [4.138638, 1.30109, 35.655978], [4.145579, 1.263725, 43.711669], [1.527714, 4.254497, 28.017455], [1.534655, 4.217132, 36.073146], [1.541596, 4.179767, 44.128837], [4.287447, 4.099021, 27.595278], [4.294388, 4.061656, 35.650969], [4.301329, 4.024291, 43.70666], [5.327811, -0.050861, 21.760358], [5.334752, 5.560774, 29.816049], [5.341693, 5.523409, 37.87174], [5.348634, 5.486044, 45.927431], [3.115134, 2.754802, 29.76688], [3.122075, 2.717437, 37.822571], [3.129016, 2.680072, 45.878262], [5.650735, -0.009342, 23.781025], [5.657676, -0.046707, 31.836716], [5.664617, -0.084072, 39.892407], [2.826235, 2.815158, 23.781025], [2.833176, 2.777793, 31.836716], [2.840117, 2.740428, 39.892407], [2.8245, 2.8245, -0.0], [5.654205, -0.028024, 27.808871], [5.661146, -0.065389, 35.864562], [5.668087, -0.102754, 43.920253], [2.829705, 2.796476, 27.808871], [2.836646, 2.759111, 35.864562], [2.843587, 2.721746, 43.920253], [2.848729, 5.526083, 25.847835], [2.85567, 5.488718, 33.903526], [2.862611, 5.451353, 41.959217], [5.644521, 2.71111, 25.850124], [5.651462, 2.673745, 33.905815], [5.658403, 2.63638, 41.961506], [2.803741, 0.104233, 21.714215], [2.810682, 0.066868, 29.769906], [2.817623, 0.029503, 37.825597], [2.824564, -0.007862, 45.881288], [0.01489, 2.881842, 29.767617], [0.021831, 2.844477, 37.823308], [0.028772, 2.807112, 45.878999]]}, "structure_after_relaxing_A": {"symbols": ["O", "O", "O", "O", "O", "O", "O", "O", "O", "O", "O", "O", "O", "O", "O", "O", "O", "O", "O", "O", "O", "O", "O", "O", "O", "O", "O", "O", "O", "O", "O", "O", "O", "Ta", "Ta", "Ta", "Ta", "Ta", "Ta", "Ta", "Ta", "Ta", "Ta", "Ta", "K", "K", "K", "Na", "Na", "Na", "K", "K", "Na", "Na", "Na", "O", "O", "O", "O", "O", "O", "O", "O", "O", "O", "O", "O", "O", "O", "O", "O", "O", "O", "O", "O", "O", "O", "O", "O", "O", "O", "O", "O", "O", "O", "O", "O", "O", "O", "O", "O", "O", "O", "O", "Sn", "Sn", "Sn", "Sn", "Sn", "Sn", "Sn", "Sn", "Sn", "Sn", "Ti", "Ti", "Ti", "Sr", "Sr", "Sr", "Sr", "Sr", "Sr", "Sr", "Sr", "Sr", "Sr", "Sr", "Sr", "Sr"], "cell": [[5.649, 0.0, 0.0], [0.0, 5.649, 0.0], [0.022558, -0.121436, 47.948098]], "positions": [[1.318807, 1.359596, 47.683426], [1.400939, 1.423546, 7.915089], [1.38742, 1.42174, 15.780469], [4.24944, 1.424935, 7.91534], [4.235841, 1.418557, 15.8526], [1.541388, 4.265216, 47.719621], [1.39956, 4.224065, 7.91528], [1.383047, 4.216343, 15.808927], [4.248061, 4.225454, 7.915531], [4.237828, 4.217642, 15.876922], [5.75228, 0.072834, 1.969524], [5.649224, 0.000355, 9.894138], [5.738874, 0.016662, 17.807065], [2.644931, 2.803521, 2.010267], [2.824357, 2.824405, 9.894138], [2.689271, 2.782107, 17.805489], [1.37162, 1.436485, 4.037738], [1.400939, 1.423546, 11.873187], [1.393412, 1.420191, 19.953333], [4.229577, 1.426549, 3.923664], [4.24944, 1.424935, 11.872935], [4.18066, 1.313269, 19.734024], [1.377001, 4.240802, 3.997293], [1.39956, 4.224065, 11.872996], [1.514911, 4.289283, 19.886876], [4.237324, 4.235033, 3.894529], [4.248061, 4.225454, 11.872744], [4.337469, 4.135373, 19.601072], [5.611166, -0.004716, 5.940742], [5.648776, -0.000355, 13.851793], [2.838274, 2.838544, 5.936143], [2.824643, 2.824595, 13.851793], [3.093113, 2.861895, 21.719473], [-0.008311, -0.000936, 0.021262], [5.649, 0.0, 7.91531], [5.691374, 0.035363, 15.826424], [2.8245, 2.8245, 7.91531], [2.854118, 2.849372, 15.833729], [5.699563, 0.001696, 3.97525], [5.649, 0.0, 11.872965], [5.653383, 0.054396, 19.789638], [2.8648, 2.819569, 3.937869], [2.8245, 2.8245, 11.872965], [2.871719, 2.891677, 19.792919], [2.841725, -0.011607, 1.974883], [2.824518, -8.8e-05, 9.894138], [2.839022, 0.015362, 17.784078], [5.718174, 2.814785, 2.0886], [5.648868, 2.824538, 9.894138], [5.725628, 2.923127, 17.729692], [2.837949, 4.7e-05, 5.939563], [2.824482, 8.8e-05, 13.851793], [5.701469, 2.820982, 5.949601], [5.649132, 2.824462, 13.851793], [5.628848, 2.96146, 21.874365], [1.174419, 1.646741, 23.466138], [1.176307, 1.610798, 31.596606], [1.181162, 1.575693, 39.65303], [3.980058, 1.151507, 23.927958], [3.99995, 1.121343, 32.063976], [4.003066, 1.07685, 40.113844], [4.158431, 1.262686, -0.028621], [1.687623, 4.503579, 23.658108], [1.666402, 4.434244, 31.609457], [1.679229, 4.399736, 39.682304], [4.446972, 4.023596, 24.067355], [4.490044, 3.944789, 32.076826], [4.501494, 3.903, 40.139677], [4.444827, 4.097293, 0.110245], [0.307855, 0.101958, 25.797851], [0.3316, -0.005188, 33.857383], [0.329819, -0.025039, 41.915744], [2.549543, 2.775043, 25.85618], [2.551218, 2.800784, 33.906553], [2.572496, 2.73541, 41.966183], [1.383513, 1.488806, 28.048039], [1.378905, 1.456566, 36.078154], [1.399949, 1.396352, 44.149305], [4.144621, 1.356047, 27.628389], [4.138638, 1.30109, 35.655978], [4.155851, 1.257884, 43.766134], [1.520786, 4.250565, 27.985761], [1.534655, 4.217132, 36.073146], [1.533287, 4.160488, 44.095898], [4.279739, 4.114153, 27.579702], [4.294388, 4.061656, 35.650969], [4.298653, 4.024412, 43.712946], [5.424525, -0.159259, 21.709585], [5.339067, 5.547254, 29.815512], [5.341693, 5.523409, 37.87174], [5.432041, 5.454934, 45.947351], [3.113966, 2.776435, 29.769497], [3.122075, 2.717437, 37.822571], [3.091465, 2.745751, 45.873143], [5.657467, -0.004754, 23.769024], [5.657676, -0.046707, 31.836716], [5.664725, -0.084382, 39.892912], [2.813306, 2.82114, 23.797439], [2.833176, 2.777793, 31.836716], [2.842699, 2.73712, 39.892245], [2.837071, 2.831591, -0.012234], [5.656812, -0.020788, 27.805337], [5.661146, -0.065389, 35.864562], [5.672985, -0.117245, 43.923729], [2.833018, 2.791918, 27.812414], [2.836646, 2.759111, 35.864562], [2.836965, 2.713148, 43.924571], [2.856908, 5.541936, 25.842904], [2.85567, 5.488718, 33.903526], [2.864065, 5.452617, 41.962933], [5.647961, 2.730349, 25.840267], [5.651462, 2.673745, 33.905815], [5.660822, 2.633403, 41.970021], [2.809983, 0.10537, 21.827304], [2.813053, 0.056599, 29.765271], [2.817623, 0.029503, 37.825597], [2.837212, -0.062362, 45.88247], [0.014898, 2.882207, 29.76294], [0.021831, 2.844477, 37.823308], [0.021301, 2.756157, 45.913535]]}}, "run_times": ["r²SCAN relaxation of a strained layer in the DFT code, 4 runs (20 atoms): 36 to 78 s each on 16 vCPUs (AMD EPYC, Intel Xeon).", "r²SCAN bands and permittivity of a strained layer in the DFT code, 2 runs (20 atoms): 78 to 148 s each on 16 vCPUs (AMD EPYC).", "r²SCAN, HSE06, dielectric-dependent hybrid and spin–orbit levels of a strained layer in the DFT code, 2 runs (20 atoms): 104 to 144 s each on 16 vCPUs (AMD EPYC).", "r²SCAN relaxation of the superlattice (120 atoms): 196 s on 16 vCPUs (AMD EPYC)."]}